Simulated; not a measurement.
{"material": "PdCu on Si(110)", "family": "metallic compounds on silicon and germanium", "design": {"semiconductor": "Si", "face": "(110)", "contact": "PdCu"}, "name": "PdCu on Si(110)", "semiconductor": "Si", "semiconductor_face": "(110)", "contact": "PdCu", "contact_structure": "relaxed from COD 9008813", "contact_space_group": "Pm-3m", "spin": "none, so any magnetic order is left out", "terminating_element": null, "segregated_element": null, "method": "Periodic cells of alternating semiconductor and contact, each with two interfaces and its own orientation of the contact, which takes the strain. The learned potential PET-MAD chose each cell's endings and arrangement. Our DFT code then relaxed all but the semiconductor's middle in r²SCAN (PAW, 480 eV). A barrier joins r²SCAN's Fermi level to the bulk's HSE06 band edges through the electrostatic potential in that middle, with spin–orbit coupling in the valence edge. It and the interface energy are means of the cell's two interfaces. The interface energy is against the bulk semiconductor and the strained contact, whose strain energy is the learned potential's, at the chemical potentials given, which are in the middle of any range that is left free, and against the pure element for any added atoms. That with no reservoir has each cell at the potentials that favour it least, of those that the two crystals allow. A relaxation has settled once its forces are under 0.12 eV/Å and the next step promises under 0.03 eV, or once they are under 0.35 eV/Å and two steps have gained under 0.03 eV.", "check_against_measurements": {"summary": "This method failed its comparison with measurements on such contacts. Against published barriers of 12 compound contacts on Si and Ge, half of them sputtered nitrides and most with one reading, it was 0.30 eV off (root mean square). The difference between two contacts was 0.36 eV off, which is worse than the 0.26 eV of predicting none, and had the right sign in only 7 of 18 pairs that differ by 0.2 eV or more. Three of the nitrides, including the worst miss, had an amorphous layer at the interface, which the calculation lacks, but it fails without them too. SiGe and interface energies are unchecked. So these values are this method's, and aren't known to be a real contact's.", "properties": {}}, "notes": ["every interface is clean and at 0 K; the search lets the outer 3 to 4 Å of each crystal mix, which for a reactive metal can take up most or all of the contact, as that may be only 11 Å thick", "the search is short and can miss the lowest arrangement, and the barriers have no image lowering or band bending", "the k-mesh is shifted to leave out the zone's centre, so states at a band's very edge aren't sampled; a negative barrier means that the Fermi level lies in the band, and its size is rough", "VASP supplied the band edges' small steps from the k-mesh to the true extrema, and the spin–orbit shift"], "caution": "Some of these results are doubtful; see the notes after them.", "electron_barrier_eV": 0.59, "hole_barrier_eV": 0.53, "hse06_band_gap_eV": 1.12, "interface_energy_J_per_m2": -1.17, "interface_energy_with_no_reservoir_J_per_m2": -1.02, "values_are": "means over the cells", "cells_without_a_result": 0, "barrier_standard_error_eV": 0.07, "barrier_standard_error_is": "from the 0.14 eV by which such a contact's cells usually scatter", "chemical_potentials_against_the_elements_eV": {"Si": 0.0, "Pd": -0.13, "Cu": -0.13}, "cells": [{"contact_face": "(100)", "contact_strains_percent": [2.0, -3.8], "area_angstrom2": 104.6, "formula": "Cu46Pd62Si125", "electron_barrier_eV": 0.57, "hole_barrier_eV": 0.54, "interface_energy_J_per_m2": -1.1, "depth_of_the_deepest_atom_whose_bonding_differs_from_the_bulks_angstrom": 5.7, "k_mesh": [4, 2, 1], "largest_force_eV_per_angstrom": 0.058, "relaxation_settled": true, "thickest_mixed_layer_angstrom": 5.7, "contact_atoms": 108, "contact_atoms_over_3.6_angstrom_from_the_semiconductors": 22, "structure_from_the_learned_potential": {"lattice_angstrom": [[-7.693, 5.44, 0.0], [-3.846, -10.879, 0.0], [1.754, -6.729, 36.148]], "species": ["Pd", "Pd", "Pd", "Pd", "Pd", "Pd", "Pd", "Pd", "Pd", "Pd", "Pd", "Pd", "Si", "Si", "Si", "Si", "Si", "Si", "Si", "Cu", "Cu", "Cu", "Cu", "Cu", "Si", "Cu", "Cu", "Cu", "Cu", "Cu", "Pd", "Si", "Pd", "Pd", "Si", "Pd", "Pd", "Si", "Cu", "Pd", "Si", "Pd", "Pd", "Pd", "Si", "Si", "Si", "Si", "Pd", "Si", "Pd", "Pd", "Pd", "Si", "Si", "Si", "Si", "Si", "Si", "Si", "Si", "Si", "Si", "Si", "Si", "Si", "Si", "Si", "Si", "Si", "Si", "Si", "Si", "Si", "Si", "Si", "Si", "Si", "Si", "Si", "Si", "Si", "Si", "Si", "Si", "Si", "Si", "Si", "Si", "Si", "Si", "Si", "Si", "Si", "Si", "Si", "Si", "Si", "Si", "Si", "Si", "Si", "Si", "Si", "Si", "Si", "Si", "Si", "Si", "Si", "Si", "Si", "Si", "Si", "Si", "Si", "Si", "Si", "Si", "Si", "Si", "Si", "Si", "Si", "Si", "Si", "Si", "Si", "Si", "Si", "Si", "Si", "Si", "Si", "Si", "Si", "Si", "Si", "Si", "Si", "Si", "Si", "Si", "Si", "Cu", "Cu", "Pd", "Pd", "Si", "Si", "Si", "Pd", "Cu", "Si", "Pd", "Pd", "Si", "Si", "Pd", "Si", "Si", "Pd", "Pd", "Pd", "Si", "Pd", "Pd", "Cu", "Si", "Pd", "Pd", "Si", "Cu", "Cu", "Cu", "Cu", "Cu", "Cu", "Cu", "Si", "Si", "Si", "Si", "Si", "Si", "Pd", "Pd", "Pd", "Pd", "Pd", "Pd", "Pd", "Pd", "Pd", "Pd", "Pd", "Pd", "Cu", "Cu", "Cu", "Cu", "Cu", "Cu", "Cu", "Cu", "Cu", "Cu", "Cu", "Cu", "Pd", "Pd", "Pd", "Pd", "Pd", "Pd", "Pd", "Pd", "Pd", "Pd", "Pd", "Pd", "Cu", "Cu", "Cu", "Cu", "Cu", "Cu", "Cu", "Cu", "Cu", "Cu", "Cu", "Cu"], "cartesian_positions_angstrom": [[-1.631, -1.392, -15.161], [-7.962, -2.32, -14.833], [-5.363, -3.167, -15.136], [-2.575, -4.099, -14.976], [-6.388, -5.769, -15.227], [-4.347, -9.46, -15.11], [-3.55, 2.225, -15.138], [-3.578, -6.684, -15.044], [-7.308, 0.493, -14.696], [-9.165, -5.021, -14.942], [-6.321, 3.164, -14.677], [-4.444, -0.373, -15.15], [-3.604, -2.195, -13.862], [-5.546, -7.609, -14.015], [-5.313, 1.297, -13.541], [-9.26, -0.645, -13.862], [-2.335, 0.443, -13.876], [-8.432, 2.394, -13.7], [-4.643, -4.941, -13.6], [-5.99, -1.227, -13.241], [-7.922, -6.781, -13.444], [-7.088, -4.189, -13.224], [-10.054, -3.095, -13.545], [-7.59, 4.984, -13.368], [-9.233, -5.174, -12.526], [-4.589, -9.019, -12.428], [-3.332, -6.654, -12.32], [-3.335, 1.983, -12.397], [-7.371, 1.001, -11.995], [-4.086, -1.697, -11.656], [-5.724, 3.049, -11.717], [-1.972, -2.749, -11.677], [-5.914, -6.454, -11.77], [-8.312, -1.524, -11.855], [-6.177, -2.837, -11.498], [-1.968, -0.28, -11.552], [-4.119, -4.312, -11.272], [-7.268, 4.872, -11.024], [-5.964, -0.58, -10.657], [-10.114, -3.637, -10.928], [-4.549, -7.864, -10.335], [-8.195, -5.846, -10.046], [-7.866, 2.729, -9.819], [-6.885, -8.6, -9.896], [-6.087, -4.774, -9.865], [-5.524, 1.623, -9.83], [-8.04, -0.121, -9.773], [-3.736, -0.087, -9.858], [-2.686, -6.49, -9.75], [-2.246, -4.08, -9.648], [-7.65, -2.972, -9.503], [-4.557, -10.143, -9.27], [-4.288, -4.577, -8.391], [-9.866, -4.721, -8.81], [-7.676, -1.261, -7.697], [-7.706, -6.858, -7.898], [-3.863, -1.274, -7.805], [-5.731, -8.299, -7.757], [-5.82, 2.72, -7.72], [-7.616, 4.323, -7.744], [-5.772, -2.73, -7.783], [-1.923, -2.619, -7.757], [-3.866, -6.892, -7.645], [-9.57, -2.717, -7.558], [-5.796, -4.07, -5.806], [-5.78, 1.373, -5.786], [-1.908, -4.022, -5.815], [-5.792, -9.537, -5.76], [-9.564, -4.137, -5.693], [-3.87, -0.008, -5.799], [-7.663, -5.519, -5.858], [-0.002, 0.03, -5.703], [-3.833, -5.398, -5.785], [-7.697, 0.038, -5.742], [-3.846, -1.36, -3.846], [-7.693, -6.8, -3.846], [-7.693, 4.08, -3.846], [-3.846, -6.8, -3.846], [-7.693, -1.36, -3.846], [-5.77, -8.159, -3.846], [-5.77, -2.72, -3.846], [-9.616, -2.72, -3.846], [-1.923, -2.72, -3.846], [-5.77, 2.72, -3.846], [-5.77, -9.519, -1.923], [-5.77, -4.08, -1.923], [-9.616, -4.08, -1.923], [-1.923, -4.08, -1.923], [-5.77, 1.36, -1.923], [-3.846, -5.44, -1.923], [-3.846, 0.0, -1.923], [-7.693, 0.0, -1.923], [0.0, 0.0, -1.923], [-7.693, -5.44, -1.923], [-3.846, -6.8, 0.0], [-3.846, -1.36, 0.0], [-7.693, -1.36, 0.0], [-7.693, 4.08, 0.0], [-7.693, -6.8, 0.0], [-1.923, -2.72, 0.0], [-5.77, -8.159, 0.0], [-5.77, 2.72, 0.0], [-9.616, -2.72, 0.0], [-5.77, -2.72, 0.0], [-1.923, -4.08, 1.923], [-5.77, -9.519, 1.923], [-5.77, 1.36, 1.923], [-9.616, -4.08, 1.923], [-5.77, -4.08, 1.923], [0.0, 0.0, 1.923], [-3.846, -5.44, 1.923], [-7.693, -5.44, 1.923], [-7.693, 0.0, 1.923], [-3.846, 0.0, 1.923], [-7.693, 4.08, 3.846], [-3.846, -6.8, 3.846], [-7.693, -6.8, 3.846], [-7.693, -1.36, 3.846], [-3.846, -1.36, 3.846], [-9.616, -2.72, 3.846], [-1.923, -2.72, 3.846], [-5.77, -2.72, 3.846], [-5.77, 2.72, 3.846], [-5.77, -8.159, 3.846], [-9.628, -4.066, 5.8], [-1.92, -4.169, 5.679], [-5.745, -4.074, 5.798], [-5.772, 1.366, 5.783], [-5.792, -9.509, 5.769], [-7.655, -0.022, 5.747], [-0.022, -0.003, 5.823], [-3.853, -0.002, 5.803], [-7.686, -5.409, 5.742], [-3.867, -5.47, 5.78], [-3.831, -1.338, 7.76], [-7.793, -6.763, 7.648], [-7.639, -1.422, 7.629], [-5.732, -8.36, 7.826], [-1.987, -2.825, 7.56], [-3.889, -6.778, 7.739], [-5.825, 2.729, 7.746], [-9.626, -2.682, 7.783], [-5.71, -2.8, 7.813], [-7.82, 4.087, 7.798], [-3.356, 0.672, 9.137], [-9.832, -5.09, 8.095], [-6.104, -6.278, 9.239], [-0.659, 0.909, 9.241], [-7.496, 0.036, 9.484], [-1.962, -4.239, 9.457], [-8.308, -5.532, 9.895], [-5.162, -1.241, 9.902], [-3.631, -5.878, 9.925], [-5.52, 1.409, 9.72], [-6.674, 4.021, 10.014], [-1.991, -1.562, 9.728], [-5.276, -3.997, 9.935], [-4.723, -7.99, 10.599], [-9.472, -3.392, 10.112], [-2.082, 0.573, 11.19], [-7.541, -2.173, 10.725], [-5.821, -5.858, 11.894], [-3.48, -10.181, 11.931], [-9.101, -0.434, 11.357], [-2.952, -7.611, 12.304], [-3.232, -3.575, 11.336], [-3.457, 2.528, 11.168], [-6.461, -0.063, 11.942], [-0.765, -1.749, 11.731], [-8.776, -6.199, 12.146], [-5.858, -2.982, 12.117], [-6.033, 2.416, 11.904], [-3.623, -1.111, 12.051], [-8.079, 1.711, 12.928], [-3.421, -5.413, 13.134], [-8.664, -3.453, 12.622], [-1.643, -0.11, 13.367], [-5.105, -8.394, 12.952], [-4.383, 0.934, 13.155], [-6.66, -4.599, 13.724], [-10.669, -6.103, 13.814], [-2.512, -2.703, 13.593], [-8.64, -0.684, 13.671], [-7.238, -7.376, 13.546], [-5.41, -1.325, 13.788], [-5.579, 2.869, 14.402], [-7.411, -2.488, 14.684], [-4.581, -3.534, 14.647], [-0.695, -1.896, 15.075], [-6.727, 0.323, 14.72], [-8.68, -5.162, 14.779], [-5.392, -6.366, 14.692], [-2.656, -7.326, 14.772], [-3.468, -0.864, 14.921], [-2.664, 1.825, 15.005], [-3.776, -9.798, 15.037], [-1.804, -4.446, 15.098], [-6.46, 4.563, 16.53], [-7.606, -7.091, 16.239], [-4.595, -7.951, 16.54], [-7.371, 1.844, 16.675], [-4.75, 1.052, 16.32], [-1.716, 0.042, 16.578], [-8.363, -0.855, 16.558], [-5.576, -1.61, 16.334], [-2.772, -2.613, 16.589], [-9.345, -3.471, 16.573], [-6.565, -4.473, 16.247], [-3.732, -5.4, 16.437], [-5.427, 2.783, 18.087], [-2.767, 1.99, 17.861], [-3.668, -9.831, 17.964], [-6.36, 0.039, 18.123], [-3.733, -0.739, 17.98], [-0.807, -1.746, 18.045], [-7.346, -2.695, 18.0], [-4.731, -3.531, 17.858], [-1.805, -4.458, 18.013], [-8.332, -5.392, 17.998], [-5.7, -6.21, 17.906], [-2.709, -7.096, 18.039], [-6.503, 4.66, 19.369], [-7.338, -7.222, 19.672], [-4.709, -7.985, 19.48], [-7.5, 1.876, 19.445], [-4.369, 1.068, 19.697], [-1.815, 0.204, 19.402], [-8.381, -0.816, 19.411], [-5.438, -1.847, 19.639], [-2.866, -2.646, 19.483], [-9.406, -3.564, 19.391], [-6.405, -4.515, 19.635], [-3.865, -5.274, 19.497]]}, "structure_relaxed_in_r2scan": {"lattice_angstrom": [[-7.693, 5.44, 0.0], [-3.846, -10.879, 0.0], [1.737, -6.722, 36.132]], "species": ["Pd", "Pd", "Pd", "Pd", "Pd", "Pd", "Pd", "Pd", "Pd", "Pd", "Pd", "Pd", "Si", "Si", "Si", "Si", "Si", "Si", "Si", "Cu", "Cu", "Cu", "Cu", "Cu", "Si", "Cu", "Cu", "Cu", "Cu", "Cu", "Pd", "Si", "Pd", "Pd", "Si", "Pd", "Pd", "Si", "Cu", "Pd", "Si", "Pd", "Pd", "Pd", "Si", "Si", "Si", "Si", "Pd", "Si", "Pd", "Pd", "Pd", "Si", "Si", "Si", "Si", "Si", "Si", "Si", "Si", "Si", "Si", "Si", "Si", "Si", "Si", "Si", "Si", "Si", "Si", "Si", "Si", "Si", "Si", "Si", "Si", "Si", "Si", "Si", "Si", "Si", "Si", "Si", "Si", "Si", "Si", "Si", "Si", "Si", "Si", "Si", "Si", "Si", "Si", "Si", "Si", "Si", "Si", "Si", "Si", "Si", "Si", "Si", "Si", "Si", "Si", "Si", "Si", "Si", "Si", "Si", "Si", "Si", "Si", "Si", "Si", "Si", "Si", "Si", "Si", "Si", "Si", "Si", "Si", "Si", "Si", "Si", "Si", "Si", "Si", "Si", "Si", "Si", "Si", "Si", "Si", "Si", "Si", "Si", "Si", "Si", "Si", "Si", "Cu", "Cu", "Pd", "Pd", "Si", "Si", "Si", "Pd", "Cu", "Si", "Pd", "Pd", "Si", "Si", "Pd", "Si", "Si", "Pd", "Pd", "Pd", "Si", "Pd", "Pd", "Cu", "Si", "Pd", "Pd", "Si", "Cu", "Cu", "Cu", "Cu", "Cu", "Cu", "Cu", "Si", "Si", "Si", "Si", "Si", "Si", "Pd", "Pd", "Pd", "Pd", "Pd", "Pd", "Pd", "Pd", "Pd", "Pd", "Pd", "Pd", "Cu", "Cu", "Cu", "Cu", "Cu", "Cu", "Cu", "Cu", "Cu", "Cu", "Cu", "Cu", "Pd", "Pd", "Pd", "Pd", "Pd", "Pd", "Pd", "Pd", "Pd", "Pd", "Pd", "Pd", "Cu", "Cu", "Cu", "Cu", "Cu", "Cu", "Cu", "Cu", "Cu", "Cu", "Cu", "Cu"], "cartesian_positions_angstrom": [[-1.632, -1.394, -15.166], [-7.958, -2.304, -14.851], [-5.332, -3.164, -15.136], [-2.551, -4.105, -14.969], [-6.354, -5.797, -15.24], [-4.341, -9.461, -15.098], [-3.513, 2.226, -15.12], [-3.54, -6.718, -15.102], [-7.321, 0.501, -14.715], [-9.177, -5.044, -14.97], [-6.324, 3.177, -14.699], [-4.408, -0.377, -15.105], [-3.607, -2.224, -13.822], [-5.49, -7.605, -13.971], [-5.313, 1.33, -13.571], [-9.264, -0.663, -13.861], [-2.303, 0.436, -13.833], [-8.409, 2.393, -13.693], [-4.644, -4.978, -13.664], [-6.0, -1.207, -13.232], [-7.891, -6.756, -13.457], [-7.133, -4.202, -13.262], [-10.023, -3.124, -13.535], [-7.632, 4.965, -13.339], [-9.281, -5.218, -12.558], [-4.565, -9.057, -12.394], [-3.369, -6.712, -12.367], [-3.326, 1.996, -12.386], [-7.293, 0.974, -11.98], [-4.095, -1.714, -11.612], [-5.716, 3.055, -11.766], [-1.946, -2.713, -11.676], [-5.914, -6.51, -11.738], [-8.319, -1.516, -11.85], [-6.195, -2.85, -11.547], [-1.976, -0.289, -11.495], [-4.117, -4.343, -11.338], [-7.234, 4.887, -10.991], [-5.99, -0.648, -10.594], [-10.097, -3.626, -10.909], [-4.558, -7.876, -10.285], [-8.174, -5.874, -10.075], [-7.874, 2.739, -9.826], [-6.894, -8.646, -9.859], [-6.091, -4.768, -9.923], [-5.547, 1.615, -9.873], [-8.072, -0.099, -9.787], [-3.77, -0.097, -9.827], [-2.71, -6.451, -9.798], [-2.264, -4.05, -9.662], [-7.616, -2.955, -9.464], [-4.535, -10.159, -9.232], [-4.304, -4.568, -8.442], [-9.843, -4.775, -8.811], [-7.677, -1.27, -7.701], [-7.737, -6.844, -7.884], [-3.862, -1.273, -7.774], [-5.75, -8.263, -7.751], [-5.832, 2.712, -7.729], [-7.632, 4.288, -7.721], [-5.754, -2.724, -7.723], [-1.937, -2.624, -7.748], [-3.871, -6.887, -7.676], [-9.59, -2.733, -7.581], [-5.798, -4.076, -5.783], [-5.786, 1.368, -5.788], [-1.921, -4.028, -5.812], [-5.789, -9.524, -5.767], [-9.568, -4.129, -5.689], [-3.867, 0.003, -5.785], [-7.675, -5.52, -5.853], [-0.007, 0.028, -5.706], [-3.843, -5.411, -5.795], [-7.708, 0.034, -5.742], [-3.846, -1.36, -3.846], [-7.693, -6.8, -3.846], [-7.693, 4.08, -3.846], [-3.846, -6.8, -3.846], [-7.693, -1.36, -3.846], [-5.77, -8.159, -3.846], [-5.77, -2.72, -3.846], [-9.616, -2.72, -3.846], [-1.923, -2.72, -3.846], [-5.77, 2.72, -3.846], [-5.77, -9.519, -1.923], [-5.77, -4.08, -1.923], [-9.616, -4.08, -1.923], [-1.923, -4.08, -1.923], [-5.77, 1.36, -1.923], [-3.846, -5.44, -1.923], [-3.846, 0.0, -1.923], [-7.693, 0.0, -1.923], [0.0, 0.0, -1.923], [-7.693, -5.44, -1.923], [-3.846, -6.8, 0.0], [-3.846, -1.36, 0.0], [-7.693, -1.36, 0.0], [-7.693, 4.08, 0.0], [-7.693, -6.8, 0.0], [-1.923, -2.72, 0.0], [-5.77, -8.159, 0.0], [-5.77, 2.72, 0.0], [-9.616, -2.72, 0.0], [-5.77, -2.72, 0.0], [-1.923, -4.08, 1.923], [-5.77, -9.519, 1.923], [-5.77, 1.36, 1.923], [-9.616, -4.08, 1.923], [-5.77, -4.08, 1.923], [0.0, 0.0, 1.923], [-3.846, -5.44, 1.923], [-7.693, -5.44, 1.923], [-7.693, 0.0, 1.923], [-3.846, 0.0, 1.923], [-7.693, 4.08, 3.846], [-3.846, -6.8, 3.846], [-7.693, -6.8, 3.846], [-7.693, -1.36, 3.846], [-3.846, -1.36, 3.846], [-9.616, -2.72, 3.846], [-1.923, -2.72, 3.846], [-5.77, -2.72, 3.846], [-5.77, 2.72, 3.846], [-5.77, -8.159, 3.846], [-9.628, -4.053, 5.801], [-1.936, -4.156, 5.689], [-5.753, -4.072, 5.8], [-5.78, 1.36, 5.775], [-5.795, -9.506, 5.765], [-7.671, -0.018, 5.748], [-0.023, -0.004, 5.799], [-3.857, -0.005, 5.806], [-7.694, -5.413, 5.752], [-3.878, -5.465, 5.777], [-3.841, -1.323, 7.772], [-7.805, -6.783, 7.651], [-7.666, -1.415, 7.633], [-5.709, -8.385, 7.832], [-1.98, -2.781, 7.562], [-3.898, -6.777, 7.717], [-5.858, 2.726, 7.728], [-9.65, -2.669, 7.792], [-5.723, -2.787, 7.807], [-7.823, 4.113, 7.784], [-3.378, 0.642, 9.181], [-9.796, -5.075, 8.112], [-6.088, -6.34, 9.218], [-0.645, 0.874, 9.237], [-7.517, 0.069, 9.468], [-1.974, -4.201, 9.438], [-8.291, -5.497, 9.909], [-5.217, -1.223, 9.915], [-3.627, -5.849, 9.906], [-5.524, 1.415, 9.715], [-6.65, 3.995, 10.003], [-2.004, -1.553, 9.78], [-5.3, -4.039, 9.92], [-4.691, -8.003, 10.595], [-9.516, -3.364, 10.128], [-2.077, 0.59, 11.216], [-7.598, -2.132, 10.75], [-5.821, -5.876, 11.881], [-3.483, -10.196, 11.953], [-9.11, -0.363, 11.349], [-2.875, -7.624, 12.283], [-3.267, -3.587, 11.32], [-3.441, 2.533, 11.167], [-6.472, -0.049, 11.946], [-0.706, -1.767, 11.728], [-8.773, -6.226, 12.15], [-5.884, -2.981, 12.084], [-6.013, 2.413, 11.907], [-3.622, -1.134, 12.03], [-8.033, 1.718, 12.975], [-3.434, -5.416, 13.134], [-8.636, -3.57, 12.606], [-1.648, -0.112, 13.373], [-5.041, -8.336, 12.982], [-4.382, 0.926, 13.149], [-6.649, -4.6, 13.713], [-10.625, -6.099, 13.838], [-2.504, -2.71, 13.568], [-8.608, -0.65, 13.663], [-7.208, -7.359, 13.54], [-5.405, -1.341, 13.76], [-5.537, 2.86, 14.451], [-7.421, -2.493, 14.667], [-4.583, -3.533, 14.638], [-0.694, -1.868, 15.056], [-6.668, 0.302, 14.768], [-8.622, -5.212, 14.836], [-5.399, -6.33, 14.721], [-2.633, -7.311, 14.745], [-3.484, -0.87, 14.925], [-2.666, 1.835, 14.983], [-3.746, -9.803, 15.039], [-1.785, -4.441, 15.083], [-6.477, 4.566, 16.543], [-7.573, -7.122, 16.299], [-4.588, -7.962, 16.51], [-7.387, 1.86, 16.648], [-4.71, 1.054, 16.347], [-1.71, 0.056, 16.55], [-8.372, -0.852, 16.547], [-5.581, -1.641, 16.345], [-2.752, -2.624, 16.57], [-9.357, -3.468, 16.543], [-6.544, -4.446, 16.276], [-3.7, -5.397, 16.417], [-5.445, 2.789, 18.066], [-2.726, 1.974, 17.873], [-3.67, -9.827, 17.966], [-6.374, 0.043, 18.087], [-3.718, -0.758, 17.965], [-0.812, -1.741, 18.031], [-7.364, -2.689, 17.99], [-4.702, -3.538, 17.861], [-1.803, -4.461, 18.011], [-8.339, -5.376, 17.985], [-5.663, -6.208, 17.899], [-2.717, -7.098, 18.02], [-6.502, 4.668, 19.367], [-7.346, -7.207, 19.622], [-4.68, -7.976, 19.485], [-7.508, 1.865, 19.42], [-4.371, 1.05, 19.658], [-1.815, 0.185, 19.421], [-8.391, -0.818, 19.399], [-5.463, -1.835, 19.605], [-2.851, -2.656, 19.476], [-9.412, -3.551, 19.38], [-6.415, -4.501, 19.597], [-3.841, -5.278, 19.509]]}}, {"contact_face": "(100)", "contact_strains_percent": [5.4, -0.6], "area_angstrom2": 83.7, "formula": "Cu36Pd48Si97", "electron_barrier_eV": 0.58, "hole_barrier_eV": 0.54, "interface_energy_J_per_m2": -0.97, "rough_electron_barriers_at_the_semiconductors_upper_and_lower_faces_from_the_field_in_its_middle_eV": [0.71, 0.46], "depth_of_the_deepest_atom_whose_bonding_differs_from_the_bulks_angstrom": 4.0, "k_mesh": [4, 4, 1], "largest_force_eV_per_angstrom": 0.086, "relaxation_settled": true, "thickest_mixed_layer_angstrom": 5.3, "contact_atoms": 84, "contact_atoms_over_3.6_angstrom_from_the_semiconductors": 16, "structure_from_the_learned_potential": {"lattice_angstrom": [[7.693, 5.44, 0.0], [-7.693, 5.44, 0.0], [1.313, 1.745, 35.068]], "species": ["Pd", "Pd", "Pd", "Pd", "Pd", "Pd", "Pd", "Pd", "Pd", "Si", "Si", "Si", "Si", "Cu", "Cu", "Si", "Cu", "Cu", "Si", "Si", "Pd", "Cu", "Cu", "Cu", "Pd", "Cu", "Si", "Pd", "Si", "Si", "Pd", "Si", "Si", "Pd", "Pd", "Pd", "Pd", "Pd", "Cu", "Pd", "Si", "Si", "Si", "Si", "Si", "Si", "Si", "Si", "Si", "Si", "Si", "Si", "Si", "Si", "Si", "Si", "Si", "Si", "Si", "Si", "Si", "Si", "Si", "Si", "Si", "Si", "Si", "Si", "Si", "Si", "Si", "Si", "Si", "Si", "Si", "Si", "Si", "Si", "Si", "Si", "Si", "Si", "Si", "Si", "Si", "Si", "Si", "Si", "Si", "Si", "Si", "Si", "Si", "Si", "Si", "Si", "Si", "Si", "Si", "Si", "Si", "Si", "Si", "Si", "Si", "Si", "Si", "Si", "Si", "Si", "Si", "Si", "Pd", "Si", "Pd", "Si", "Pd", "Si", "Pd", "Pd", "Si", "Pd", "Pd", "Si", "Si", "Si", "Pd", "Pd", "Pd", "Cu", "Cu", "Cu", "Si", "Cu", "Si", "Pd", "Cu", "Cu", "Cu", "Cu", "Cu", "Si", "Si", "Si", "Si", "Pd", "Pd", "Pd", "Pd", "Pd", "Pd", "Pd", "Pd", "Pd", "Cu", "Cu", "Cu", "Cu", "Cu", "Cu", "Cu", "Cu", "Cu", "Pd", "Pd", "Pd", "Pd", "Pd", "Pd", "Pd", "Pd", "Pd", "Cu", "Cu", "Cu", "Cu", "Cu", "Cu", "Cu", "Cu", "Cu"], "cartesian_positions_angstrom": [[-1.248, 5.765, -14.542], [5.7, 4.455, -14.247], [-3.448, 7.547, -14.501], [0.014, 1.28, -14.33], [-2.911, 3.349, -14.194], [1.75, 3.493, -14.362], [3.133, 6.004, -14.045], [0.609, 7.858, -13.964], [-5.441, 4.751, -13.935], [0.807, 5.466, -13.466], [-3.26, 5.585, -13.286], [3.756, 3.91, -12.976], [-0.013, 10.158, -13.101], [-0.567, 3.54, -13.228], [5.427, 6.643, -12.833], [2.946, 8.065, -12.876], [2.473, 1.615, -12.598], [-1.519, 8.673, -11.839], [0.018, 1.708, -11.944], [-2.413, 3.413, -11.729], [-1.147, 5.658, -11.785], [1.189, 8.912, -11.57], [1.41, 3.649, -11.508], [-3.916, 5.564, -11.045], [1.802, 6.203, -11.474], [3.816, 3.12, -10.798], [-0.11, 10.635, -10.567], [-1.817, 1.551, -10.227], [-5.725, 7.1, -10.147], [-2.088, 7.077, -10.069], [3.423, 8.187, -10.413], [0.268, 5.288, -9.787], [3.877, 5.617, -10.218], [-2.06, 4.445, -9.463], [0.106, 7.762, -9.426], [5.729, 4.32, -9.331], [-5.804, 4.779, -9.326], [2.225, 6.081, -8.61], [-3.82, 6.445, -8.671], [0.148, 1.23, -8.377], [2.084, 2.652, -7.773], [-1.959, 2.546, -7.897], [0.026, 3.978, -7.792], [1.943, 8.243, -7.68], [3.769, 4.304, -7.804], [-1.983, 7.96, -7.757], [-3.826, 4.153, -7.74], [-0.012, 9.628, -7.673], [1.908, 6.79, -5.798], [-1.894, 6.759, -5.74], [-1.966, 1.405, -5.804], [1.959, 1.365, -5.774], [-3.826, 5.428, -5.765], [-0.03, 0.066, -5.74], [0.013, 5.376, -5.828], [3.844, 5.455, -5.754], [-3.846, 4.08, -3.846], [0.0, 9.519, -3.846], [0.0, 4.08, -3.846], [3.846, 4.08, -3.846], [-1.923, 8.159, -3.846], [1.923, 2.72, -3.846], [1.923, 8.159, -3.846], [-1.923, 2.72, -3.846], [-1.923, 6.8, -1.923], [1.923, 1.36, -1.923], [1.923, 6.8, -1.923], [-1.923, 1.36, -1.923], [-7.693, 5.44, -1.923], [3.846, 5.44, -1.923], [-3.846, 5.44, -1.923], [0.0, 5.44, -1.923], [0.0, 9.519, 0.0], [3.846, 4.08, 0.0], [-3.846, 4.08, 0.0], [0.0, 4.08, 0.0], [1.923, 2.72, 0.0], [-1.923, 2.72, 0.0], [-1.923, 8.159, 0.0], [1.923, 8.159, 0.0], [1.923, 1.36, 1.923], [-1.923, 1.36, 1.923], [-1.923, 6.8, 1.923], [1.923, 6.8, 1.923], [3.846, 5.44, 1.923], [0.0, 5.44, 1.923], [-7.693, 5.44, 1.923], [-3.846, 5.44, 1.923], [3.846, 4.08, 3.846], [0.0, 4.08, 3.846], [0.0, 9.519, 3.846], [-3.846, 4.08, 3.846], [-1.923, 2.72, 3.846], [1.923, 8.159, 3.846], [1.923, 2.72, 3.846], [-1.923, 8.159, 3.846], [-1.926, 1.346, 5.747], [1.938, 6.837, 5.828], [1.914, 1.326, 5.786], [-1.963, 6.76, 5.703], [0.009, 5.495, 5.688], [-3.858, 5.373, 5.861], [3.848, 5.441, 5.805], [-0.02, -0.016, 5.796], [1.93, 2.799, 7.619], [-1.841, 8.05, 7.637], [-1.815, 2.693, 7.664], [-0.026, 9.625, 7.822], [-0.035, 4.199, 7.613], [3.909, 4.105, 7.777], [1.888, 8.206, 7.816], [-3.784, 4.064, 7.936], [6.844, 6.284, 9.175], [-0.839, 6.074, 8.954], [-5.116, 6.022, 8.916], [-3.184, 7.241, 9.55], [3.962, 5.576, 9.693], [1.071, 7.133, 9.834], [2.49, 3.157, 9.929], [-2.555, 4.974, 10.195], [-2.48, 2.261, 10.041], [0.55, 9.75, 10.316], [3.011, 8.57, 10.337], [5.921, 4.579, 10.675], [1.164, 1.32, 10.752], [1.857, 5.221, 11.047], [-1.363, 7.602, 11.067], [0.157, 3.512, 11.524], [-4.091, 6.85, 11.911], [4.069, 4.005, 11.916], [-0.975, 1.102, 11.957], [-2.466, 3.131, 12.133], [-5.487, 4.752, 12.114], [1.04, 7.893, 12.178], [-1.341, 5.345, 12.313], [3.479, 6.565, 12.277], [-0.657, 9.581, 12.914], [0.891, 5.504, 13.24], [1.345, 1.414, 13.17], [-2.046, 7.172, 13.554], [-3.525, 4.774, 13.46], [5.152, 5.548, 13.616], [-0.696, 2.873, 13.744], [3.255, 3.135, 13.864], [2.344, 7.617, 14.104], [-5.962, 4.434, 14.482], [-3.002, 2.36, 14.607], [-0.572, 0.716, 14.784], [2.995, 5.38, 14.869], [-1.29, 4.95, 14.782], [0.135, 7.528, 14.867], [-2.286, 9.164, 15.035], [1.198, 3.229, 15.062], [-4.202, 6.615, 14.995], [5.02, 5.909, 16.455], [-1.047, 2.867, 16.371], [0.682, 5.345, 16.456], [-0.072, 9.634, 16.423], [-6.25, 6.363, 16.441], [3.336, 3.249, 16.553], [2.417, 7.494, 16.428], [-3.528, 4.423, 16.144], [-1.961, 6.961, 16.369], [-0.597, 0.865, 17.881], [1.107, 3.096, 17.909], [2.86, 5.377, 17.854], [-5.585, 4.2, 17.744], [-4.043, 6.439, 17.764], [-2.177, 9.182, 17.813], [-3.158, 2.569, 17.836], [-1.529, 4.917, 17.851], [0.151, 7.437, 17.792], [4.981, 5.932, 19.157], [-1.065, 2.935, 19.416], [0.647, 5.251, 19.247], [0.026, 9.664, 19.164], [-6.09, 6.274, 19.303], [3.405, 3.108, 19.188], [2.388, 7.544, 19.225], [-3.669, 4.49, 19.441], [-2.112, 7.021, 19.216]]}, "structure_relaxed_in_r2scan": {"lattice_angstrom": [[7.693, 5.44, 0.0], [-7.693, 5.44, 0.0], [1.321, 1.746, 35.063]], "species": ["Pd", "Pd", "Pd", "Pd", "Pd", "Pd", "Pd", "Pd", "Pd", "Si", "Si", "Si", "Si", "Cu", "Cu", "Si", "Cu", "Cu", "Si", "Si", "Pd", "Cu", "Cu", "Cu", "Pd", "Cu", "Si", "Pd", "Si", "Si", "Pd", "Si", "Si", "Pd", "Pd", "Pd", "Pd", "Pd", "Cu", "Pd", "Si", "Si", "Si", "Si", "Si", "Si", "Si", "Si", "Si", "Si", "Si", "Si", "Si", "Si", "Si", "Si", "Si", "Si", "Si", "Si", "Si", "Si", "Si", "Si", "Si", "Si", "Si", "Si", "Si", "Si", "Si", "Si", "Si", "Si", "Si", "Si", "Si", "Si", "Si", "Si", "Si", "Si", "Si", "Si", "Si", "Si", "Si", "Si", "Si", "Si", "Si", "Si", "Si", "Si", "Si", "Si", "Si", "Si", "Si", "Si", "Si", "Si", "Si", "Si", "Si", "Si", "Si", "Si", "Si", "Si", "Si", "Si", "Pd", "Si", "Pd", "Si", "Pd", "Si", "Pd", "Pd", "Si", "Pd", "Pd", "Si", "Si", "Si", "Pd", "Pd", "Pd", "Cu", "Cu", "Cu", "Si", "Cu", "Si", "Pd", "Cu", "Cu", "Cu", "Cu", "Cu", "Si", "Si", "Si", "Si", "Pd", "Pd", "Pd", "Pd", "Pd", "Pd", "Pd", "Pd", "Pd", "Cu", "Cu", "Cu", "Cu", "Cu", "Cu", "Cu", "Cu", "Cu", "Pd", "Pd", "Pd", "Pd", "Pd", "Pd", "Pd", "Pd", "Pd", "Cu", "Cu", "Cu", "Cu", "Cu", "Cu", "Cu", "Cu", "Cu"], "cartesian_positions_angstrom": [[-1.271, 5.761, -14.535], [5.682, 4.428, -14.239], [-3.534, 7.504, -14.49], [0.004, 1.283, -14.334], [-2.874, 3.361, -14.238], [1.746, 3.505, -14.329], [3.117, 6.011, -14.069], [0.673, 7.873, -14.113], [-5.434, 4.778, -14.102], [0.786, 5.501, -13.478], [-3.278, 5.557, -13.264], [3.761, 3.92, -12.94], [0.011, 10.135, -13.144], [-0.548, 3.534, -13.186], [5.394, 6.636, -12.861], [2.959, 8.097, -12.931], [2.443, 1.526, -12.583], [-1.48, 8.603, -11.865], [0.002, 1.637, -11.946], [-2.428, 3.427, -11.736], [-1.132, 5.646, -11.778], [1.13, 8.783, -11.654], [1.449, 3.531, -11.515], [-3.844, 5.608, -11.011], [1.768, 6.088, -11.444], [3.862, 2.939, -10.825], [-0.058, 10.571, -10.579], [-1.828, 1.537, -10.247], [-5.733, 7.016, -10.083], [-2.021, 7.012, -9.986], [3.402, 8.098, -10.512], [0.255, 5.386, -9.718], [3.891, 5.516, -10.289], [-2.073, 4.35, -9.475], [0.146, 7.818, -9.412], [5.75, 4.297, -9.39], [-5.74, 4.648, -9.379], [2.333, 6.126, -8.616], [-3.799, 6.342, -8.654], [0.099, 0.992, -8.398], [1.959, 2.677, -7.815], [-1.918, 2.527, -7.884], [-0.002, 4.044, -7.769], [1.956, 8.262, -7.61], [3.753, 4.234, -7.837], [-2.009, 8.021, -7.727], [-3.807, 4.122, -7.679], [-0.021, 9.545, -7.588], [1.927, 6.767, -5.769], [-1.906, 6.776, -5.734], [-1.972, 1.398, -5.794], [1.941, 1.386, -5.8], [-3.842, 5.451, -5.757], [-0.031, 0.077, -5.721], [0.009, 5.406, -5.81], [3.846, 5.414, -5.785], [-3.846, 4.08, -3.846], [0.0, 9.519, -3.846], [0.0, 4.08, -3.846], [3.846, 4.08, -3.846], [-1.923, 8.159, -3.846], [1.923, 2.72, -3.846], [1.923, 8.159, -3.846], [-1.923, 2.72, -3.846], [-1.923, 6.8, -1.923], [1.923, 1.36, -1.923], [1.923, 6.8, -1.923], [-1.923, 1.36, -1.923], [-7.693, 5.44, -1.923], [3.846, 5.44, -1.923], [-3.846, 5.44, -1.923], [0.0, 5.44, -1.923], [0.0, 9.519, 0.0], [3.846, 4.08, 0.0], [-3.846, 4.08, 0.0], [0.0, 4.08, 0.0], [1.923, 2.72, 0.0], [-1.923, 2.72, 0.0], [-1.923, 8.159, 0.0], [1.923, 8.159, 0.0], [1.923, 1.36, 1.923], [-1.923, 1.36, 1.923], [-1.923, 6.8, 1.923], [1.923, 6.8, 1.923], [3.846, 5.44, 1.923], [0.0, 5.44, 1.923], [-7.693, 5.44, 1.923], [-3.846, 5.44, 1.923], [3.846, 4.08, 3.846], [0.0, 4.08, 3.846], [0.0, 9.519, 3.846], [-3.846, 4.08, 3.846], [-1.923, 2.72, 3.846], [1.923, 8.159, 3.846], [1.923, 2.72, 3.846], [-1.923, 8.159, 3.846], [-1.92, 1.342, 5.727], [1.936, 6.837, 5.811], [1.918, 1.349, 5.805], [-1.956, 6.773, 5.715], [0.012, 5.497, 5.681], [-3.861, 5.39, 5.859], [3.844, 5.467, 5.771], [-0.009, -0.013, 5.798], [1.979, 2.847, 7.65], [-1.854, 8.083, 7.646], [-1.812, 2.719, 7.604], [-0.024, 9.63, 7.822], [-0.008, 4.177, 7.588], [3.924, 4.165, 7.739], [1.877, 8.208, 7.782], [-3.784, 4.075, 7.932], [6.971, 6.307, 9.24], [-0.852, 6.033, 8.897], [-5.154, 6.073, 8.839], [-3.165, 7.218, 9.52], [4.002, 5.569, 9.725], [0.979, 7.175, 9.798], [2.555, 3.157, 10.002], [-2.583, 4.961, 10.167], [-2.439, 2.289, 9.914], [0.595, 9.702, 10.396], [3.028, 8.464, 10.261], [5.962, 4.573, 10.621], [1.247, 1.301, 10.774], [1.781, 5.23, 10.962], [-1.388, 7.62, 11.088], [0.086, 3.464, 11.432], [-4.059, 6.793, 11.919], [4.278, 3.909, 12.04], [-0.883, 1.023, 11.98], [-2.518, 3.049, 12.059], [-5.46, 4.698, 12.13], [1.041, 7.813, 12.177], [-1.367, 5.29, 12.298], [3.405, 6.465, 12.309], [-0.624, 9.536, 12.967], [0.885, 5.432, 13.207], [1.401, 1.42, 13.184], [-2.021, 7.136, 13.554], [-3.502, 4.732, 13.453], [5.174, 5.585, 13.626], [-0.718, 2.875, 13.672], [3.195, 3.125, 13.894], [2.321, 7.597, 14.097], [-5.915, 4.417, 14.503], [-3.03, 2.368, 14.601], [-0.55, 0.744, 14.78], [2.969, 5.382, 14.908], [-1.301, 4.921, 14.789], [0.135, 7.497, 14.875], [-2.345, 9.146, 14.994], [1.138, 3.219, 15.059], [-4.166, 6.602, 15.008], [5.03, 5.892, 16.4], [-1.072, 2.855, 16.367], [0.697, 5.348, 16.429], [-0.093, 9.616, 16.383], [-6.24, 6.364, 16.444], [3.282, 3.238, 16.545], [2.405, 7.534, 16.417], [-3.53, 4.417, 16.192], [-1.959, 6.959, 16.374], [-0.628, 0.85, 17.844], [1.061, 3.124, 17.896], [2.882, 5.403, 17.827], [-5.62, 4.2, 17.774], [-4.052, 6.441, 17.788], [-2.204, 9.197, 17.777], [-3.16, 2.517, 17.831], [-1.482, 4.901, 17.84], [0.159, 7.434, 17.779], [4.987, 5.887, 19.168], [-1.075, 2.904, 19.419], [0.699, 5.274, 19.248], [-0.046, 9.651, 19.171], [-6.165, 6.31, 19.247], [3.366, 3.151, 19.146], [2.38, 7.516, 19.21], [-3.593, 4.464, 19.364], [-2.074, 7.043, 19.154]]}}, {"contact_face": "(110)", "contact_strains_percent": [5.4, 5.4], "area_angstrom2": 41.8, "formula": "Cu19Pd25Si52", "electron_barrier_eV": 0.67, "hole_barrier_eV": 0.45, "interface_energy_J_per_m2": -1.53, "rough_electron_barriers_at_the_semiconductors_upper_and_lower_faces_from_the_field_in_its_middle_eV": [0.53, 0.82], "k_mesh": [6, 4, 1], "largest_force_eV_per_angstrom": 0.081, "relaxation_settled": true, "thickest_mixed_layer_angstrom": 5.2, "contact_atoms": 44, "contact_atoms_over_3.6_angstrom_from_the_semiconductors": 6, "structure_from_the_learned_potential": {"lattice_angstrom": [[0.0, 5.44, 0.0], [-7.693, 0.0, 0.0], [4.23, -1.007, 37.446]], "species": ["Si", "Si", "Cu", "Cu", "Pd", "Cu", "Pd", "Si", "Pd", "Pd", "Pd", "Cu", "Si", "Si", "Si", "Pd", "Pd", "Pd", "Si", "Si", "Si", "Si", "Si", "Si", "Si", "Si", "Si", "Si", "Si", "Si", "Si", "Si", "Si", "Si", "Si", "Si", "Si", "Si", "Si", "Si", "Si", "Si", "Si", "Si", "Si", "Si", "Si", "Si", "Si", "Si", "Si", "Si", "Si", "Si", "Si", "Si", "Si", "Pd", "Si", "Si", "Si", "Pd", "Pd", "Pd", "Cu", "Si", "Cu", "Si", "Si", "Pd", "Cu", "Pd", "Pd", "Pd", "Cu", "Cu", "Cu", "Si", "Pd", "Pd", "Pd", "Cu", "Cu", "Cu", "Pd", "Pd", "Pd", "Cu", "Cu", "Cu", "Pd", "Pd", "Pd", "Cu", "Cu", "Cu"], "cartesian_positions_angstrom": [[-8.972, 4.069, -14.628], [-6.445, 1.48, -14.765], [-6.188, 3.969, -14.615], [-1.533, 1.492, -14.565], [-4.179, 0.72, -14.397], [-3.667, 3.495, -14.406], [-8.401, 2.806, -12.44], [-3.035, 1.858, -12.66], [-7.486, 0.089, -13.131], [-2.447, 4.967, -12.472], [-5.515, 2.411, -12.651], [-5.118, 5.147, -12.107], [-8.104, 0.888, -10.998], [-6.688, 3.574, -10.932], [-3.871, 3.457, -10.98], [-2.446, 1.674, -10.097], [-5.407, 1.75, -9.889], [-9.11, 4.322, -9.923], [-3.878, 5.32, -9.512], [-6.71, -0.141, -9.405], [-1.974, 2.696, -7.886], [-5.766, 2.674, -7.715], [0.011, 4.062, -7.65], [-3.873, 4.054, -7.537], [-5.777, 1.346, -5.766], [-1.901, 1.403, -5.854], [-3.826, 0.05, -5.722], [-0.011, 0.011, -5.756], [-3.846, 4.08, -3.846], [0.0, 4.08, -3.846], [-1.923, 2.72, -3.846], [-5.77, 2.72, -3.846], [-1.923, 1.36, -1.923], [-5.77, 1.36, -1.923], [0.0, 0.0, -1.923], [-3.846, 0.0, -1.923], [0.0, 4.08, 0.0], [-3.846, 4.08, 0.0], [-5.77, 2.72, 0.0], [-1.923, 2.72, 0.0], [-5.77, 1.36, 1.923], [-1.923, 1.36, 1.923], [-3.846, 0.0, 1.923], [0.0, 0.0, 1.923], [-3.846, 4.08, 3.846], [0.0, 4.08, 3.846], [-1.923, 2.72, 3.846], [-5.77, 2.72, 3.846], [-1.948, 1.344, 5.763], [-5.77, 1.347, 5.76], [-0.012, 0.047, 5.702], [-3.858, -0.027, 5.829], [-7.718, 4.151, 7.59], [-1.884, 2.699, 7.679], [-3.852, 3.986, 7.76], [-5.836, 2.714, 7.661], [-0.044, 5.199, 9.685], [-3.918, 1.755, 10.074], [-6.407, 1.779, 9.74], [-1.36, 1.873, 9.841], [-3.784, 4.456, 10.077], [-5.694, 5.344, 11.152], [0.029, 3.32, 11.148], [-1.999, 0.033, 11.237], [-2.486, 2.928, 11.898], [-5.151, 2.936, 11.75], [-3.737, 4.668, 13.218], [-1.056, 4.519, 13.279], [-3.351, 1.578, 13.629], [-0.638, 1.481, 13.285], [-5.741, 1.22, 13.394], [-6.408, 3.973, 13.55], [-1.995, 3.165, 15.028], [-4.699, 2.709, 15.265], [-2.194, 0.288, 15.238], [-4.746, 5.42, 15.337], [-7.361, 0.12, 15.316], [-7.182, 2.561, 15.352], [-0.812, 1.679, 17.085], [-6.23, 4.044, 17.052], [-3.451, 1.327, 17.21], [-1.086, 4.419, 17.199], [-5.984, 1.308, 17.186], [-3.538, 4.154, 17.169], [-7.328, 0.101, 19.059], [-4.843, 2.76, 19.06], [-2.216, 2.971, 19.082], [-7.361, 2.841, 19.105], [-4.741, 5.453, 19.112], [-2.238, 0.2, 19.133], [-6.114, 4.039, 21.115], [-3.451, -0.997, 21.242], [-0.902, 1.505, 21.029], [-6.035, 1.372, 20.91], [-3.559, 1.704, 21.054], [-0.94, 4.21, 20.885]]}, "structure_relaxed_in_r2scan": {"lattice_angstrom": [[0.0, 5.44, 0.0], [-7.693, 0.0, 0.0], [4.34, -0.898, 37.47]], "species": ["Si", "Si", "Cu", "Cu", "Pd", "Cu", "Pd", "Si", "Pd", "Pd", "Pd", "Cu", "Si", "Si", "Si", "Pd", "Pd", "Pd", "Si", "Si", "Si", "Si", "Si", "Si", "Si", "Si", "Si", "Si", "Si", "Si", "Si", "Si", "Si", "Si", "Si", "Si", "Si", "Si", "Si", "Si", "Si", "Si", "Si", "Si", "Si", "Si", "Si", "Si", "Si", "Si", "Si", "Si", "Si", "Si", "Si", "Si", "Si", "Pd", "Si", "Si", "Si", "Pd", "Pd", "Pd", "Cu", "Si", "Cu", "Si", "Si", "Pd", "Cu", "Pd", "Pd", "Pd", "Cu", "Cu", "Cu", "Si", "Pd", "Pd", "Pd", "Cu", "Cu", "Cu", "Pd", "Pd", "Pd", "Cu", "Cu", "Cu", "Pd", "Pd", "Pd", "Cu", "Cu", "Cu"], "cartesian_positions_angstrom": [[-9.079, 3.927, -14.722], [-6.463, 1.279, -14.776], [-6.464, 3.797, -14.6], [-1.546, 1.4, -14.572], [-4.122, 0.789, -14.521], [-3.828, 3.463, -14.504], [-8.448, 2.774, -12.502], [-3.052, 1.73, -12.601], [-7.574, 0.071, -12.995], [-2.543, 4.823, -12.675], [-5.532, 2.258, -12.662], [-5.127, 4.921, -12.572], [-7.929, 1.151, -10.818], [-6.706, 3.753, -11.153], [-3.932, 3.538, -11.0], [-2.458, 1.787, -10.126], [-5.485, 1.786, -9.902], [-9.141, 4.512, -10.125], [-3.869, 5.377, -9.486], [-6.658, -0.219, -9.366], [-1.939, 2.701, -7.888], [-5.725, 2.679, -7.677], [0.041, 4.048, -7.613], [-3.818, 4.064, -7.544], [-5.75, 1.339, -5.759], [-1.88, 1.427, -5.845], [-3.796, 0.048, -5.715], [0.001, 0.014, -5.741], [-3.846, 4.08, -3.846], [0.0, 4.08, -3.846], [-1.923, 2.72, -3.846], [-5.77, 2.72, -3.846], [-1.923, 1.36, -1.923], [-5.77, 1.36, -1.923], [0.0, 0.0, -1.923], [-3.846, 0.0, -1.923], [0.0, 4.08, 0.0], [-3.846, 4.08, 0.0], [-5.77, 2.72, 0.0], [-1.923, 2.72, 0.0], [-5.77, 1.36, 1.923], [-1.923, 1.36, 1.923], [-3.846, 0.0, 1.923], [0.0, 0.0, 1.923], [-3.846, 4.08, 3.846], [0.0, 4.08, 3.846], [-1.923, 2.72, 3.846], [-5.77, 2.72, 3.846], [-1.931, 1.342, 5.76], [-5.752, 1.348, 5.759], [0.006, 0.051, 5.697], [-3.843, -0.036, 5.831], [-7.697, 4.154, 7.573], [-1.848, 2.709, 7.655], [-3.831, 3.976, 7.767], [-5.833, 2.722, 7.648], [-0.048, 5.21, 9.668], [-3.911, 1.771, 10.226], [-6.409, 1.788, 9.744], [-1.372, 1.887, 9.838], [-3.768, 4.397, 10.105], [-5.706, 5.311, 11.108], [0.015, 3.331, 11.157], [-1.961, 0.011, 11.212], [-2.426, 2.93, 11.973], [-5.237, 2.928, 11.779], [-3.793, 4.699, 13.147], [-1.076, 4.566, 13.317], [-3.392, 1.576, 13.636], [-0.623, 1.505, 13.337], [-5.762, 1.154, 13.4], [-6.454, 3.963, 13.579], [-2.043, 3.18, 15.016], [-4.736, 2.701, 15.264], [-2.191, 0.301, 15.244], [-4.739, 5.401, 15.345], [-7.361, 0.139, 15.364], [-7.215, 2.606, 15.404], [-0.826, 1.737, 17.118], [-6.237, 4.033, 17.087], [-3.446, 1.311, 17.201], [-1.114, 4.468, 17.199], [-5.991, 1.282, 17.189], [-3.555, 4.131, 17.171], [-7.351, 0.119, 19.067], [-4.845, 2.678, 19.062], [-2.23, 3.046, 19.092], [-7.373, 2.86, 19.13], [-4.748, 5.4, 19.102], [-2.253, 0.247, 19.16], [-6.089, 4.048, 21.06], [-3.434, -0.982, 21.255], [-0.94, 1.549, 21.02], [-6.047, 1.361, 20.931], [-3.55, 1.673, 21.04], [-0.924, 4.21, 20.945]]}}, {"contact_face": "(100)", "contact_strains_percent": [5.4, -0.6], "area_angstrom2": 83.7, "formula": "Cu35Pd48Si104", "electron_barrier_eV": 0.53, "hole_barrier_eV": 0.59, "interface_energy_J_per_m2": -1.08, "depth_of_the_deepest_atom_whose_bonding_differs_from_the_bulks_angstrom": 5.8, "k_mesh": [4, 2, 1], "largest_force_eV_per_angstrom": 0.095, "relaxation_settled": true, "thickest_mixed_layer_angstrom": 5.0, "contact_atoms": 83, "contact_atoms_over_3.6_angstrom_from_the_semiconductors": 17, "structure_from_the_learned_potential": {"lattice_angstrom": [[3.846, 5.44, 0.0], [-11.539, 5.44, 0.0], [0.128, 1.213, 36.774]], "species": ["Pd", "Pd", "Pd", "Pd", "Cu", "Pd", "Pd", "Pd", "Pd", "Si", "Si", "Si", "Si", "Cu", "Cu", "Si", "Cu", "Pd", "Pd", "Pd", "Pd", "Cu", "Si", "Pd", "Si", "Pd", "Si", "Si", "Cu", "Si", "Si", "Si", "Cu", "Pd", "Pd", "Cu", "Pd", "Pd", "Pd", "Si", "Si", "Si", "Si", "Si", "Si", "Si", "Si", "Si", "Si", "Si", "Si", "Si", "Si", "Si", "Si", "Si", "Si", "Si", "Si", "Si", "Si", "Si", "Si", "Si", "Si", "Si", "Si", "Si", "Si", "Si", "Si", "Si", "Si", "Si", "Si", "Si", "Si", "Si", "Si", "Si", "Si", "Si", "Si", "Si", "Si", "Si", "Si", "Si", "Si", "Si", "Si", "Si", "Si", "Si", "Si", "Si", "Si", "Si", "Si", "Si", "Si", "Si", "Si", "Si", "Si", "Si", "Si", "Si", "Si", "Si", "Si", "Si", "Si", "Si", "Si", "Si", "Si", "Si", "Si", "Pd", "Pd", "Si", "Si", "Si", "Si", "Pd", "Si", "Pd", "Pd", "Si", "Pd", "Si", "Si", "Pd", "Pd", "Pd", "Pd", "Pd", "Cu", "Cu", "Cu", "Si", "Cu", "Cu", "Cu", "Cu", "Cu", "Cu", "Si", "Si", "Si", "Pd", "Pd", "Pd", "Pd", "Pd", "Pd", "Pd", "Pd", "Pd", "Cu", "Cu", "Cu", "Cu", "Cu", "Cu", "Cu", "Cu", "Cu", "Pd", "Pd", "Pd", "Pd", "Pd", "Pd", "Pd", "Pd", "Pd", "Cu", "Cu", "Cu", "Cu", "Cu", "Cu", "Cu", "Cu", "Cu"], "cartesian_positions_angstrom": [[-10.304, 5.617, -14.524], [-4.481, 4.523, -14.47], [-6.752, 7.913, -14.4], [1.362, 3.592, -14.328], [-1.306, 3.918, -14.265], [-1.827, 1.012, -14.196], [-7.379, 5.133, -14.159], [-3.87, 7.619, -14.11], [-1.018, 7.0, -13.902], [-2.829, 5.635, -13.234], [0.166, 1.874, -13.232], [-5.502, 9.407, -13.2], [-5.986, 3.559, -12.958], [-8.084, 9.704, -13.01], [-8.705, 7.1, -13.178], [0.401, 5.235, -12.903], [-5.311, 6.068, -12.43], [-3.043, 3.156, -12.431], [-4.061, 8.812, -11.479], [-10.282, 5.754, -11.657], [1.665, 3.147, -11.467], [-1.491, 0.921, -11.584], [-0.947, 3.315, -11.402], [-7.095, 7.626, -11.151], [-3.231, 5.16, -10.96], [-5.257, 3.895, -10.649], [-0.815, 7.043, -11.409], [3.535, 4.398, -10.479], [0.252, 5.141, -10.558], [-5.021, 6.932, -10.112], [-7.342, 5.31, -10.033], [-9.186, 6.936, -9.807], [-2.634, 7.068, -9.799], [0.005, 2.677, -9.276], [-5.742, 9.729, -9.409], [-1.801, 4.698, -9.094], [2.276, 5.747, -9.006], [-0.198, 7.034, -8.872], [-5.652, 5.551, -8.251], [-5.777, 8.013, -7.718], [0.387, 4.644, -7.956], [-1.911, 2.457, -7.889], [-9.546, 8.069, -7.731], [-7.748, 4.112, -7.689], [-3.734, 4.02, -7.882], [-7.733, 9.572, -7.811], [-5.855, 2.709, -7.754], [-5.754, 6.736, -5.735], [-1.928, 6.819, -5.788], [-9.641, 6.798, -5.764], [-1.883, 1.403, -5.769], [-7.731, 5.445, -5.747], [-3.804, 5.363, -5.849], [-11.537, 5.422, -5.798], [0.026, 5.478, -5.77], [-7.693, 4.08, -3.846], [-3.846, 4.08, -3.846], [-7.693, 9.519, -3.846], [0.0, 4.08, -3.846], [-5.77, 8.159, -3.846], [-5.77, 2.72, -3.846], [-9.616, 8.159, -3.846], [-1.923, 2.72, -3.846], [-5.77, 6.8, -1.923], [-1.923, 6.8, -1.923], [-9.616, 6.8, -1.923], [-1.923, 1.36, -1.923], [-7.693, 5.44, -1.923], [-3.846, 5.44, -1.923], [-11.539, 5.44, -1.923], [0.0, 5.44, -1.923], [-7.693, 4.08, 0.0], [-3.846, 4.08, 0.0], [-7.693, 9.519, 0.0], [0.0, 4.08, 0.0], [-5.77, 8.159, 0.0], [-5.77, 2.72, 0.0], [-9.616, 8.159, 0.0], [-1.923, 2.72, 0.0], [-5.77, 6.8, 1.923], [-1.923, 6.8, 1.923], [-9.616, 6.8, 1.923], [-1.923, 1.36, 1.923], [-7.693, 5.44, 1.923], [-3.846, 5.44, 1.923], [-11.539, 5.44, 1.923], [0.0, 5.44, 1.923], [-7.693, 4.08, 3.846], [-3.846, 4.08, 3.846], [-7.693, 9.519, 3.846], [0.0, 4.08, 3.846], [-5.77, 8.159, 3.846], [-5.77, 2.72, 3.846], [-9.616, 8.159, 3.846], [-1.923, 2.72, 3.846], [-5.767, 6.777, 5.748], [-1.933, 6.8, 5.798], [-9.612, 6.803, 5.765], [-1.93, 1.367, 5.788], [-7.692, 5.438, 5.756], [-3.848, 5.418, 5.785], [-11.541, 5.456, 5.757], [-0.011, 5.445, 5.774], [-5.773, 8.186, 7.628], [-3.876, 4.044, 7.709], [-0.024, 4.081, 7.693], [-1.936, 2.712, 7.74], [-7.691, 9.533, 7.668], [1.918, 2.764, 7.66], [-1.936, 8.103, 7.779], [-7.667, 4.07, 7.673], [-5.573, 6.993, 9.62], [-0.045, 5.439, 9.636], [-3.817, 5.376, 9.644], [-1.926, 1.315, 9.64], [-9.595, 6.834, 9.564], [-7.676, 10.892, 9.59], [-1.968, 6.841, 9.823], [-7.745, 5.428, 9.581], [-4.249, 8.798, 10.854], [-6.109, 5.333, 11.289], [-3.842, 4.0, 11.596], [-7.619, 9.673, 11.618], [0.223, 4.224, 11.638], [1.97, 2.57, 11.607], [-3.057, 1.652, 11.693], [-6.128, 7.846, 11.895], [-1.948, 7.876, 11.985], [-9.18, 5.579, 12.207], [-1.687, 3.358, 12.761], [-0.148, 1.428, 12.383], [-2.754, 5.826, 12.994], [-7.244, 4.281, 13.105], [2.134, 4.442, 13.182], [-4.373, 7.668, 13.667], [-7.12, 6.676, 13.817], [-4.898, 4.896, 13.734], [-0.511, 5.314, 13.746], [-6.708, 9.332, 13.834], [-4.283, 2.475, 13.994], [-2.048, 1.49, 14.149], [-9.874, 6.811, 14.125], [0.065, 3.009, 14.891], [-2.64, 4.025, 14.93], [-8.712, 4.885, 15.085], [-2.308, 6.703, 15.186], [-8.607, 8.421, 15.182], [-7.942, 11.102, 15.048], [-5.719, 7.758, 15.612], [-6.288, 4.767, 15.648], [0.206, 6.524, 15.789], [-4.316, 5.802, 16.465], [1.609, 4.696, 16.461], [-7.444, 6.573, 16.693], [-4.705, 3.063, 16.543], [-10.194, 6.888, 16.603], [-1.681, 2.118, 16.654], [-3.691, 8.506, 16.615], [-6.824, 9.495, 16.695], [-1.125, 4.878, 16.711], [-8.8, 4.969, 18.155], [-5.555, 7.556, 18.146], [-6.116, 4.776, 18.152], [3.364, 5.767, 18.106], [-8.741, 8.452, 18.124], [0.279, 6.576, 18.178], [0.15, 3.188, 18.152], [-2.343, 6.794, 18.02], [-2.953, 3.938, 18.14], [-6.828, 9.392, 19.533], [-7.42, 6.606, 19.566], [-3.695, 8.578, 19.499], [1.541, 4.778, 19.544], [-10.176, 6.815, 19.496], [-1.228, 5.062, 19.612], [-1.702, 2.14, 19.59], [-4.161, 5.746, 19.484], [-4.79, 2.928, 19.549], [-8.793, 4.978, 20.896], [-5.469, 7.504, 20.878], [-6.138, 4.704, 20.856], [3.4, 5.684, 20.967], [-8.7, 8.438, 20.941], [0.251, 6.622, 21.021], [0.063, 3.265, 20.965], [-2.4, 6.902, 21.057], [-2.979, 3.926, 21.074]]}, "structure_relaxed_in_r2scan": {"lattice_angstrom": [[3.846, 5.44, 0.0], [-11.539, 5.44, 0.0], [0.141, 1.194, 36.778]], "species": ["Pd", "Pd", "Pd", "Pd", "Cu", "Pd", "Pd", "Pd", "Pd", "Si", "Si", "Si", "Si", "Cu", "Cu", "Si", "Cu", "Pd", "Pd", "Pd", "Pd", "Cu", "Si", "Pd", "Si", "Pd", "Si", "Si", "Cu", "Si", "Si", "Si", "Cu", "Pd", "Pd", "Cu", "Pd", "Pd", "Pd", "Si", "Si", "Si", "Si", "Si", "Si", "Si", "Si", "Si", "Si", "Si", "Si", "Si", "Si", "Si", "Si", "Si", "Si", "Si", "Si", "Si", "Si", "Si", "Si", "Si", "Si", "Si", "Si", "Si", "Si", "Si", "Si", "Si", "Si", "Si", "Si", "Si", "Si", "Si", "Si", "Si", "Si", "Si", "Si", "Si", "Si", "Si", "Si", "Si", "Si", "Si", "Si", "Si", "Si", "Si", "Si", "Si", "Si", "Si", "Si", "Si", "Si", "Si", "Si", "Si", "Si", "Si", "Si", "Si", "Si", "Si", "Si", "Si", "Si", "Si", "Si", "Si", "Si", "Si", "Si", "Pd", "Pd", "Si", "Si", "Si", "Si", "Pd", "Si", "Pd", "Pd", "Si", "Pd", "Si", "Si", "Pd", "Pd", "Pd", "Pd", "Pd", "Cu", "Cu", "Cu", "Si", "Cu", "Cu", "Cu", "Cu", "Cu", "Cu", "Si", "Si", "Si", "Pd", "Pd", "Pd", "Pd", "Pd", "Pd", "Pd", "Pd", "Pd", "Cu", "Cu", "Cu", "Cu", "Cu", "Cu", "Cu", "Cu", "Cu", "Pd", "Pd", "Pd", "Pd", "Pd", "Pd", "Pd", "Pd", "Pd", "Cu", "Cu", "Cu", "Cu", "Cu", "Cu", "Cu", "Cu", "Cu"], "cartesian_positions_angstrom": [[-10.313, 5.624, -14.501], [-4.48, 4.537, -14.46], [-6.75, 7.898, -14.43], [1.304, 3.618, -14.331], [-1.334, 3.929, -14.344], [-1.796, 1.021, -14.244], [-7.432, 5.126, -14.169], [-3.886, 7.607, -14.161], [-1.026, 7.059, -13.965], [-2.811, 5.645, -13.233], [0.169, 1.881, -13.189], [-5.524, 9.363, -13.198], [-6.043, 3.556, -13.002], [-8.097, 9.683, -13.011], [-8.724, 7.168, -13.196], [0.394, 5.296, -12.946], [-5.368, 6.11, -12.485], [-2.982, 3.155, -12.447], [-4.102, 8.759, -11.471], [-10.231, 5.724, -11.678], [1.6, 3.186, -11.46], [-1.491, 0.815, -11.666], [-0.982, 3.186, -11.244], [-7.123, 7.585, -11.107], [-3.188, 5.112, -10.911], [-5.285, 3.946, -10.729], [-0.78, 7.079, -11.446], [3.563, 4.381, -10.477], [0.206, 5.158, -10.565], [-4.995, 6.857, -10.123], [-7.369, 5.278, -10.032], [-9.208, 6.963, -9.8], [-2.595, 7.067, -9.827], [0.042, 2.752, -9.17], [-5.733, 9.755, -9.38], [-1.768, 4.702, -9.052], [2.314, 5.828, -9.092], [-0.189, 7.107, -8.904], [-5.676, 5.537, -8.227], [-5.773, 8.009, -7.734], [0.495, 4.759, -7.974], [-1.921, 2.441, -7.844], [-9.533, 8.077, -7.702], [-7.742, 4.098, -7.676], [-3.732, 4.018, -7.912], [-7.756, 9.585, -7.817], [-5.888, 2.658, -7.762], [-5.765, 6.75, -5.736], [-1.93, 6.811, -5.774], [-9.644, 6.787, -5.757], [-1.875, 1.392, -5.734], [-7.733, 5.443, -5.747], [-3.816, 5.371, -5.848], [-11.537, 5.405, -5.795], [0.03, 5.483, -5.768], [-7.693, 4.08, -3.846], [-3.846, 4.08, -3.846], [-7.693, 9.519, -3.846], [0.0, 4.08, -3.846], [-5.77, 8.159, -3.846], [-5.77, 2.72, -3.846], [-9.616, 8.159, -3.846], [-1.923, 2.72, -3.846], [-5.77, 6.8, -1.923], [-1.923, 6.8, -1.923], [-9.616, 6.8, -1.923], [-1.923, 1.36, -1.923], [-7.693, 5.44, -1.923], [-3.846, 5.44, -1.923], [-11.539, 5.44, -1.923], [0.0, 5.44, -1.923], [-7.693, 4.08, 0.0], [-3.846, 4.08, 0.0], [-7.693, 9.519, 0.0], [0.0, 4.08, 0.0], [-5.77, 8.159, 0.0], [-5.77, 2.72, 0.0], [-9.616, 8.159, 0.0], [-1.923, 2.72, 0.0], [-5.77, 6.8, 1.923], [-1.923, 6.8, 1.923], [-9.616, 6.8, 1.923], [-1.923, 1.36, 1.923], [-7.693, 5.44, 1.923], [-3.846, 5.44, 1.923], [-11.539, 5.44, 1.923], [0.0, 5.44, 1.923], [-7.693, 4.08, 3.846], [-3.846, 4.08, 3.846], [-7.693, 9.519, 3.846], [0.0, 4.08, 3.846], [-5.77, 8.159, 3.846], [-5.77, 2.72, 3.846], [-9.616, 8.159, 3.846], [-1.923, 2.72, 3.846], [-5.765, 6.781, 5.748], [-1.928, 6.802, 5.799], [-9.607, 6.805, 5.769], [-1.927, 1.367, 5.789], [-7.686, 5.439, 5.751], [-3.845, 5.422, 5.778], [-11.538, 5.456, 5.756], [-0.008, 5.445, 5.774], [-5.766, 8.182, 7.626], [-3.875, 4.052, 7.701], [-0.015, 4.078, 7.686], [-1.935, 2.724, 7.733], [-7.68, 9.536, 7.664], [1.924, 2.765, 7.666], [-1.93, 8.107, 7.778], [-7.666, 4.066, 7.653], [-5.568, 7.001, 9.634], [-0.03, 5.435, 9.624], [-3.814, 5.392, 9.624], [-1.918, 1.314, 9.615], [-9.584, 6.846, 9.58], [-7.666, 10.911, 9.575], [-1.946, 6.82, 9.8], [-7.745, 5.421, 9.561], [-4.3, 8.827, 10.882], [-6.137, 5.353, 11.299], [-3.844, 4.029, 11.586], [-7.568, 9.72, 11.618], [0.274, 4.26, 11.648], [2.003, 2.563, 11.668], [-3.035, 1.698, 11.685], [-6.192, 7.815, 11.885], [-1.945, 7.9, 11.945], [-9.175, 5.59, 12.238], [-1.677, 3.39, 12.732], [-0.141, 1.462, 12.368], [-2.748, 5.842, 12.948], [-7.232, 4.282, 13.129], [2.167, 4.524, 13.15], [-4.39, 7.675, 13.626], [-7.137, 6.7, 13.854], [-4.891, 4.907, 13.707], [-0.504, 5.345, 13.725], [-6.719, 9.339, 13.862], [-4.304, 2.491, 13.996], [-2.05, 1.528, 14.142], [-9.91, 6.767, 14.157], [0.06, 3.02, 14.913], [-2.633, 4.025, 14.912], [-8.699, 4.869, 15.09], [-2.325, 6.712, 15.175], [-8.663, 8.439, 15.173], [-7.974, 11.108, 15.082], [-5.693, 7.742, 15.601], [-6.282, 4.714, 15.621], [0.201, 6.504, 15.77], [-4.332, 5.795, 16.458], [1.604, 4.71, 16.508], [-7.415, 6.556, 16.691], [-4.7, 3.038, 16.567], [-10.174, 6.856, 16.611], [-1.698, 2.11, 16.667], [-3.709, 8.52, 16.649], [-6.84, 9.448, 16.686], [-1.148, 4.889, 16.721], [-8.82, 4.973, 18.143], [-5.548, 7.533, 18.161], [-6.12, 4.764, 18.158], [3.383, 5.762, 18.093], [-8.754, 8.422, 18.126], [0.273, 6.58, 18.178], [0.144, 3.186, 18.139], [-2.353, 6.8, 18.023], [-2.947, 3.914, 18.144], [-6.836, 9.373, 19.52], [-7.439, 6.607, 19.563], [-3.712, 8.576, 19.528], [1.551, 4.79, 19.535], [-10.203, 6.808, 19.511], [-1.222, 5.05, 19.612], [-1.694, 2.13, 19.595], [-4.153, 5.723, 19.469], [-4.794, 2.932, 19.565], [-8.812, 4.98, 20.883], [-5.48, 7.452, 20.88], [-6.139, 4.732, 20.848], [3.408, 5.658, 20.988], [-8.721, 8.441, 20.952], [0.25, 6.633, 21.011], [0.092, 3.25, 20.933], [-2.41, 6.879, 21.035], [-2.972, 3.929, 21.065]]}}], "notes_on_the_results": {"notes": ["in all of its cells the two crystals have mixed, so the interface isn't abrupt: the barrier there is that of the mixed layer found, and not of the contact's own crystal and face, and the interface energy includes the heat of that reaction, as far as this thin cell and short search let it go", "the search could add or remove atoms at the chemical potentials given, as if from a reservoir, and the interface energy includes what that gained; had the two crystals been their only source, with pure elements left over, the same cells would give −1.02 J/m², or less if those elements reacted in turn"]}, "run_times": ["structure search with the learned potential PET-MAD, 6 runs (96 to 233 atoms): 587 to 1,442 s each on 16 vCPUs (AMD EPYC).", "r²SCAN relaxation in our DFT code, 4 runs (96 to 233 atoms): 403 to 775 s each on 16 vCPUs (Intel Xeon).", "r²SCAN single point in our DFT code (233 atoms): 409 s on 60 vCPUs (AMD EPYC).", "r²SCAN single point in our DFT code, 3 runs (96 to 187 atoms): 176 to 512 s each on 16 vCPUs (AMD EPYC, Intel Xeon)."]}